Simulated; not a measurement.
{"formula": "LaHo3S6", "space_group": "P2_1/m", "property": "vacancy", "of": {"defect": "S vacancy", "site": ["S", "2e", 0.478, 0.25, 0.111], "charge": 0}, "method": {"name": "r²SCAN supercell, relaxed in a fixed cell", "program": "our DFT code", "known_error": "In 25 pure metals the vacancy's energy was 0.3 eV from the measured one on average and up to 1.1 eV off, and five vacancies other than O's in compounds with a gap were 0.2 to 1.1 eV too low; no alloy or metallic compound was checked, and of magnetic compounds only two oxides, whose O vacancies were 0.3 and 0.9 eV too high."}, "notes": ["It is in a supercell of 60 atoms that repeats every 11.1 Å.", "The 4f electrons of Ho are held in the core, so a vacancy's electrons or holes can't change their number here. If they do in the real crystal, the vacancy takes less energy.", "In the compound the chemical potential of S is at most its element's, and wherever it is lower, the vacancy costs less by as much.", "This functional tends to spread electrons that may really be localised, with a distortion and a deep level, and no starting structure was made to localise a single one.", "Only the neutral defect was calculated, though in a crystal with a gap a charged one may cost less.", "An element's sites are numbered in the order in which the structure lists them.", "The remaining notes are on the crystal's structure and ground state.", "Ho is calculated as trivalent, with its 4f electrons held in the core, so their moment and levels are left out. Its PAW file is pslibrary's, regenerated with an added f projector that was set by agreement with VASP.", "The gap in r²SCAN is typically 20 to 30% too narrow, by our tests."], "caution": "Some of these results are doubtful; see the notes after them.", "values": {"formation_energy_with_its_atom_put_in_its_element_eV": 3.25, "the_same_with_no_atom_moved_eV": 4.37, "element_as": "orthorhombic S₈ (space group Fddd)", "change_of_net_moment_without_4f_moments_muB": 0.0}, "structure": {"cell": {"a": 11.066, "b": 3.997, "c": 11.337, "beta": 108.82}, "sites": [["La", "2e", 0.0512, 0.25, 0.1955], ["Ho", "2e", 0.1613, 0.25, 0.588], ["Ho", "2e", 0.4451, 0.25, 0.3334], ["Ho", "2e", 0.6788, 0.25, 0.0012], ["S", "2e", 0.1211, 0.25, 0.9632], ["S", "2e", 0.393, 0.25, 0.5563], ["S", "2e", 0.478, 0.25, 0.111], ["S", "2e", 0.7298, 0.25, 0.7702], ["S", "2e", 0.8017, 0.25, 0.2513], ["S", "2e", 0.9178, 0.25, 0.5916]], "relaxed_in": "r²SCAN", "starting_structure": "a calculated one from the Materials Project"}, "ground_state": {"method": "r²SCAN", "program": "our DFT code", "energy_above_hull_meV_per_atom": 0, "magnetic_order_without_4f_moments": "none"}, "notes_on_the_results": {"notes": ["Of the sites that DFT relaxed, the cheapest is S3.", "Relaxing moves the nearest atoms: 4 Ho by 0.05 to 0.27 Å outwards. The distances that shorten by 0.4 Å or more, to under 3.6 Å, are 1 Ho–S from 4.34 to 2.94 Å and 2 S–S from 4.05 to 3.60 Å. One further S atom moves by 1.2 Å.", "The crystal's gap in r²SCAN is 1.37 eV, and the vacancy leaves 2.0 electrons in the conduction band or near it. Electrons or holes crowd the band of so small a cell, and an estimate of that, 0.61 eV, has been taken off the energy. Even so, the vacancy's energy can lie 0.5 eV from a lone one's.", "A learned potential (PET-OMat) gave DFT its first guesses, and found no other low minimum by pushing the atoms around this vacancy. From the undistorted crystal, DFT reached the same energy. Also relaxed: S5 from a pushed guess, at the same energy (its largest move is S's 2.38 Å, its shortest new contact is Ho–S at 2.79 Å and its highest filled level lies about 1.9 eV above the valence band); S5 from its first guess, 0.57 eV higher (its largest move is Ho's 0.24 Å and its highest filled level lies about 1.7 eV above the valence band); S1, 0.61 eV higher (its largest move is Ho's 0.25 Å and its highest filled level lies about 1.7 eV above the valence band); S4, 0.95 eV higher; S6, 1.21 eV higher. A further site was relaxed only with that potential, which puts S2 higher, though it can misrank them."]}, "run_times": {"this_property": ["The learned potential PET-OMat, relaxations of a supercell with a vacancy (59 atoms, 6 defect positions): 58 s on 16 vCPUs (AMD EPYC).", "Our DFT code, r²SCAN relaxation in a fixed cell, 11 runs (6 k-points): from 25 s (60 atoms, 6 steps) to 92 s (59 atoms, spin-polarised, 6 steps) on 16 vCPUs (AMD EPYC), summing to 7.5 min.", "Our DFT code, r²SCAN single point, 24 runs (59 atoms): from 16 s (6 k-points) to 3.8 min (6 k-points, spin-polarised) on 16 vCPUs, summing to 23 min.", "Our DFT code, r²SCAN single point, 2 runs (20 atoms): 11 s (18 k-points) and 18 s (36 k-points) on 4 vCPUs (AMD EPYC).", "Together these used 8.4 vCPU-hours.", "Its runs, timed or not, include those on the perfect crystal, but not any shared ones behind its element's energy."]}}